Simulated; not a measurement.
{"material": "amorphous Al₆₅Si₁₃Hf₁₂Sr₁₀ oxide", "nominal_atomic_percent": {"Al": 25.24, "Hf": 4.66, "O": 61.17, "Si": 5.05, "Sr": 3.88}, "how_its_cells_were_made": "The learned potential PET-MAD-S 1.6 cooled 6 melts of about 103 atoms (starting temperature 3200 to 3800 K) at 69 to 83 K/ps, with its pressure corrected to DFT's, to 45% of their starting temperature, and then to 300 K in a few ps. VASP, in r²SCAN+rVV10 without spin, then relaxed each glass's atoms and volume at 0 K. Springs kept the hot anions from pairing. So fast a quench leaves more disorder than a real glass has, and the composition may really crystallise or unmix.", "cell": "Number 1 of 6. One cell's values scatter about the glass's.", "atoms_in_the_cell": {"Al": 26, "Hf": 5, "O": 63, "Si": 5, "Sr": 4}, "structure": {"method": "A learned potential's quench, last relaxed in r²SCAN+rVV10 by our DFT code.", "cubic_cell_side_angstrom": 10.868, "positions_angstrom": {"Al": [[7.69, 8.15, 2.66], [9.32, 10.55, 3.4], [6.5, 9.17, 8.69], [8.52, 3.69, 7.03], [0.89, 2.53, 4.66], [5.34, 3.16, 6.79], [2.41, 7.97, 1.71], [2.13, 8.37, 4.8], [6.03, 9.68, 0.76], [7.73, 1.44, 1.38], [9.48, 5.93, 5.07], [5.4, 3.34, 2.19], [3.67, 9.54, 7.08], [3.94, 7.92, 10.01], [3.79, 3.72, 4.57], [1.59, 5.54, 3.68], [0.06, 5.22, 7.79], [3.89, 3.25, 10.29], [9.11, 0.76, 6.2], [10.53, 8.27, 6.59], [2.91, 4.09, 7.89], [3.66, 6.45, 5.92], [1.24, 0.17, 5.72], [5.93, 9.51, 3.74], [2.11, 7.16, 8.28], [0.15, 2.29, 7.99]], "Hf": [[1.33, 5.38, 0.08], [6.11, 5.68, 4.49], [8.38, 3.01, 3.78], [6.36, 5.93, 8.32], [9.27, 4.09, 10.59]], "O": [[9.9, 9.02, 8.05], [6.8, 2.39, 2.53], [8.59, 6.74, 2.66], [7.29, 7.64, 8.44], [1.14, 3.85, 7.67], [3.6, 3.44, 6.34], [2.12, 6.93, 10.0], [5.34, 9.18, 10.03], [10.26, 3.06, 4.03], [8.9, 1.22, 2.68], [7.67, 10.63, 6.3], [7.78, 5.33, 9.98], [1.92, 6.15, 1.99], [5.15, 9.92, 2.25], [8.86, 4.19, 1.98], [1.66, 1.02, 4.22], [5.93, 4.93, 2.7], [8.44, 2.38, 5.86], [10.08, 10.13, 10.34], [3.17, 8.56, 8.47], [6.68, 0.4, 0.5], [7.74, 9.71, 3.45], [9.51, 3.28, 8.48], [10.02, 10.83, 4.96], [1.94, 3.92, 4.28], [10.61, 5.63, 3.64], [7.23, 8.36, 0.97], [5.49, 6.24, 6.48], [8.06, 4.96, 4.63], [5.35, 10.58, 4.96], [0.49, 3.38, 0.38], [6.25, 7.7, 3.71], [3.59, 8.25, 5.84], [0.44, 1.76, 6.31], [9.44, 7.56, 5.48], [10.29, 5.89, 0.9], [2.63, 4.36, 9.81], [3.92, 7.77, 0.88], [2.89, 2.03, 0.25], [4.92, 6.48, 9.47], [9.64, 5.03, 6.61], [1.31, 8.96, 0.71], [7.8, 10.27, 9.1], [5.71, 3.69, 5.1], [0.96, 1.59, 9.34], [5.24, 3.54, 0.44], [2.71, 0.0, 6.68], [2.98, 5.86, 7.46], [9.71, 0.76, 7.93], [1.85, 6.66, 4.98], [0.94, 9.21, 5.78], [5.81, 1.49, 7.0], [5.44, 9.83, 7.41], [4.03, 2.8, 3.09], [0.55, 6.95, 7.5], [8.41, 2.36, 0.03], [6.87, 4.01, 7.57], [10.67, 5.43, 9.51], [10.1, 9.68, 2.09], [2.44, 8.87, 3.2], [4.5, 3.27, 8.61], [0.82, 0.72, 1.0], [4.02, 5.54, 4.44]], "Si": [[0.17, 10.08, 0.84], [9.41, 10.32, 8.85], [6.11, 0.07, 6.32], [9.61, 5.58, 2.33], [1.27, 1.95, 10.86]], "Sr": [[5.9, 6.21, 0.82], [3.18, 0.54, 2.51], [9.17, 7.54, 10.14], [6.65, 1.8, 9.36]]}}, "density": {"method": "The volume that VASP's r²SCAN+rVV10 gave after the learned potential's quench.", "known_error": "It was 4% from the measured density (root mean square) in 45 oxide glasses and dense films.", "g_per_cm3": 4.0}, "thermal_conductivity": {"method": "Calculated by the harmonic theory of Allen and Feldman, in r²SCAN+rVV10 without spin, by our plane-wave PAW DFT code. That relaxed the cell's atoms again at its volume, to 0.003 eV/Å, and found its force constants by perturbation theory, at 500 eV and Γ. They were interpolated to 4×4×4 wavevectors, with the long-ranged forces of the Born charges. A mode's diffusivity sums its couplings to the others by the heat flux, and we gave that sum's delta function a Gaussian's standard deviation of 1.3 meV, which is four spacings of the lower half of the modes. The modes have Bose–Einstein statistics, and the structure is frozen at every temperature. Anharmonicity, the long free paths of sound waves, any electrons' heat and a film's interfaces are left out.", "known_error": "It usually reads low, and it failed its check on films. For about 55 bulk oxide glasses at room temperature, it gave a median 0.8 of the measured value, and 0.65 to 1.1 for eight in ten. About a quarter of those were measured as diffusivities, which we multiplied by our own heat capacities. For 19 oxide and nitride films the median was 0.8 too, but that range was 0.5 to 1.6, and it predicted the changes between one laboratory's films no better than assuming none. In–Zn and In–Ga–Zn oxides read 0.45 to 0.75, and no oxide of Hf or Zr could be checked. Other temperatures are nearly unchecked, and the cold values can be much lower still, as Si₃N₄'s was at 100 K.", "at_300_k_w_per_m_k": 0.966, "along_x_y_and_z_at_300_k_w_per_m_k": [0.94, 0.948, 1.01], "by_temperature_w_per_m_k": {"100 K": 0.428, "150 K": 0.629, "200 K": 0.778, "250 K": 0.887, "300 K": 0.966, "400 K": 1.07, "500 K": 1.13, "600 K": 1.17}}, "dielectric_response": {"method": "Perturbation theory in r²SCAN+rVV10 by our DFT code, on a shifted 2×2×2 mesh, with the ions' part from the harmonic modes at Γ. One soft mode can dominate that part in a cell.", "known_error": "These weren't themselves checked against measurements. In 356 oxide cells both constants were a median 2% above those of a method in VASP, whose static constant erred by about 25% against measured oxides. That one was 1.6 to 1.8 times too high for five of nine films with much La or Zr, and only 0.4 to 0.6 of the four highest measured constants, those of Nb₂O₅, SrTa₂O₆, LaLuO₃ and a bismuth borate.", "electronic_dielectric_constant": 2.88, "static_dielectric_constant": 9.38, "mean_born_charges_e": {"Al": 2.73, "Hf": 4.44, "O": -1.89, "Si": 3.23, "Sr": 2.48}}, "run_times": ["r²SCAN+rVV10 relaxation, perturbation theory with a field and Allen–Feldman sums in our DFT code (103 atoms): 449 s on 16 vCPUs (AMD EPYC)."]}